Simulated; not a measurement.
{"formula": "CaRu2Zn2C", "space_group": "P4/mmm", "property": "Bader charges", "method": {"name": "r²SCAN, with Bader's analysis of the density", "program": "our DFT code", "known_error": "In our tests on over 100 crystals, our DFT code's and VASP's mean charges of an element differed by 0.01 e in the median, and by about 0.3 e at most, in perchlorates, where our DFT code's match a calculation with all the electrons."}, "notes": ["A Bader charge is not an oxidation state: in a salt it's usually smaller, and in an alloy it also counts how the atoms share the space.", "Our own script averages the atoms' charges, and gives any maximum of the density on a bond between two like atoms of a non-metal or metalloid to those atoms.", "Electrons between the atoms, as in an electride, count as an atom's unless the density has a maximum there."], "structure": {"cell": {"a": 4.072, "c": 5.519}, "sites": [["Ca", "1a", 0, 0, 0], ["Ru", "2e", 0, 0.5, 0.5], ["Zn", "2h", 0.5, 0.5, 0.221], ["C", "1b", 0, 0, 0.5]], "relaxed_in": "r²SCAN", "starting_structure": "a calculated one from the Alexandria database"}, "values": {"mean_charges_e": {"Ca": 1.42, "Ru": -0.08, "Zn": -0.11, "C": -1.04}, "mean_basin_volumes_Å3": {"Ca": 13.4, "Ru": 17.1, "Zn": 16.6, "C": 10.5}}, "ground_state": {"method": "r²SCAN", "program": "our DFT code", "energy_above_hull_meV_per_atom": 0, "magnetic_order": "none"}, "run_times": {"this_property": ["Our DFT code, r²SCAN single point with Bader charges (6 atoms, 972 k-points): 20 s on 4 vCPUs (AMD EPYC)."]}}